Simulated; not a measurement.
{"formula": "Cu5AgAl2", "space_group": "Pbam", "property": "electric field gradients and quadrupole couplings", "method": {"name": "r²SCAN", "program": "dft", "known_error": "In our tests on 74 crystals, 83 quadrupole couplings of various elements lay typically 10% from the measured ones, and within 25% four times in five, though small ones can be far off."}, "notes": ["The gradients are for atoms at rest. Vzz is the tensor's principal value of largest size. A coupling is the size of eQVzz/h, for the isotope's tabulated quadrupole moment Q (Stone, IAEA, INDC(NDS)-0833, 2021). A site's number counts its element's sites in the structure's order."], "caution": "Some of these results are doubtful; see the notes after them.", "structure": {"cell": {"a": 5.284, "b": 10.552, "c": 3.689}, "sites": [["Cu", "2a", 0, 0, 0], ["Cu", "4g", 0.0079, 0.2453, 0], ["Cu", "4h", 0.247, 0.1293, 0.5], ["Ag", "2c", 0, 0.5, 0], ["Al", "4h", 0.2366, 0.8699, 0.5]], "relaxed_in": "r²SCAN", "starting_structure": "a calculated one from the Alexandria database"}, "values": {"sites": {"Cu1": {"Vzz_1e21_V_per_m2": -2.69, "asymmetry": 0.13, "Vzz_axis": "at 44° to its shortest bond (to Cu)", "isotope": "63Cu", "quadrupole_coupling_size_MHz": 14.3, "highest_NQR_line_MHz": 7.19}, "Cu2": {"Vzz_1e21_V_per_m2": -2.49, "asymmetry": 0.09, "Vzz_axis": "at 46° to its shortest bond (to Cu)", "isotope": "63Cu", "quadrupole_coupling_size_MHz": 13.2, "highest_NQR_line_MHz": 6.62}, "Cu3": {"Vzz_1e21_V_per_m2": -2.32, "asymmetry": 0.16, "Vzz_axis": "along c", "isotope": "63Cu", "quadrupole_coupling_size_MHz": 12.3, "highest_NQR_line_MHz": 6.19}, "Ag": {"Vzz_1e21_V_per_m2": -3.78, "asymmetry": 0.22}, "Al": {"Vzz_1e21_V_per_m2": -0.09, "asymmetry": 0.55, "isotope": "27Al", "quadrupole_coupling_size_MHz": 0.325, "highest_NQR_line_MHz": 0.093}}}, "ground_state": {"method": "r²SCAN", "program": "dft", "energy_above_hull_meV_per_atom": 70, "magnetic_order": "none"}, "notes_on_the_results": {"notes": ["By Löwdin's projections, Cu1's d orbitals hold 9.76 electrons, and dxy + dx²−y² − (dxz + dyz)/2 − dz² is −0.04, with z along the axis of Vzz; Cu2's d orbitals hold 9.75 electrons, and dxy + dx²−y² − (dxz + dyz)/2 − dz² is −0.04, with z along the axis of Vzz; Cu3's d orbitals hold 9.76 electrons, and dxy + dx²−y² − (dxz + dyz)/2 − dz² is −0.04, with z along the axis of Vzz. These counts move charge from anions to cations, so they compare only between sites with like neighbours, and to about 0.03 electron. A positive imbalance makes Vzz more positive, but uneven p orbitals, which aren't counted, often outweigh it.", "At Ag and Al, a coarser mesh of k-points may change the gradient by up to a quarter, or by 0.04 × 10²¹ V/m² where it is small."]}, "run_times": {"this_property": ["r²SCAN single point with electric field gradients, 2 runs (16 atoms): 33 s (420 k-points) and 34 s (900 k-points) on 16 vCPUs (Intel Xeon).", "r²SCAN single point (16 atoms, 420 k-points): 41 s on 16 vCPUs (Intel Xeon).", "Together these used 29 vCPU-minutes."]}}